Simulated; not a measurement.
{"material": "amorphous Si₆₄B₃₆ at 1.977 g/cm³", "family": "covalent amorphous films", "design": {"base": "Si", "second": "B", "second_percent": 36, "third": null, "third_percent": 0, "fourth": null, "fourth_percent": 0, "packing": 84}, "nominal_atomic_percent": {"B": 36.0, "Si": 64.0}, "method": "One cell of this glass, which learned potentials quenched from the melt and DFT then relaxed. One cell's values scatter about the glass's. Springs hindered gas molecules from forming while it was hot, and where there is Si they also hinder any O from bonding to C or H. The density is an input. So fast a quench leaves far more dangling bonds than a real film has, and the composition may really crystallise or unmix. VASP then calculated the cells in r²SCAN+rVV10 at one k-point, without spin. A cell counts as relaxed if no force is over 0.15 eV/Å. A learned potential proposes how the ions follow a strain or a field, and directions in which it slides are pinned. That can leave one cell's modulus a fifth too high. The moduli are Voigt's averages, an upper bound. Neighbours are counted within 0.4 Å of the sum of their covalent radii but not across four-membered rings, and their means are over the atoms other than hydrogen. The mean bond length averages each kind of bond's median, and leaves out bonds to hydrogen. The formation energy is from the elements' crystals and molecules, whose runs had their own cutoff and k-meshes, with no correction. The electrons' responses are plain r²SCAN's. The spectrum is of independent electrons on a finer mesh, with the empty bands raised by HSE06's shift. The index is at 633 nm, from ε∞ in a finite field, with that spectrum's dispersion. A defect's absorption can pull a cell's index below √ε∞.", "check_against_measurements": {"summary": "Against measurements on deposited films, at their measured densities, this method's mean error, and its root-mean-square error in a change, were: Young's modulus 15% high and 31% (9 cases, and 4 with no value); index 31% high and 76% (10 cases, and 7 with no value); dielectric constant κ 4% low and 23% (13 cases, and 1 with no value). Over amorphous materials of all sorts, they were 1% high and 2% for 50 bond lengths, and 1% high and 13% for 53 coordination numbers. The index did no better than predicting no change. No formation energy or thermal conductivity was compared.", "properties": {"Young's modulus": {"bar": "missed, with an error in a change of 31%, against a bar of 22% and 143% for predicting no change", "least_change_taken_as_resolved": "37%"}, "dielectric constant κ": {"bar": "missed, with an error in a change of 23%, against a bar of 15% and 40% for predicting no change", "least_change_taken_as_resolved": "27%"}, "mean bond length": {"bar": "missed, with an error in a change of 2.7% among films, against a bar of 2% and 22% for predicting no change", "least_change_taken_as_resolved": "4%"}, "mean coordination number": {"bar": "missed, with an error in a change of 13% (15% among films), against a bar of 10% and 69% for predicting no change", "least_change_taken_as_resolved": "17%"}}, "failed": {"refractive index": "an error in a change of 76%, against a bar of 3.5% and 18% for predicting no change"}}, "atoms_in_the_cell": {"B": 36, "Si": 64}, "density_g_per_cm3": 1.977, "youngs_modulus_gpa": 101.591, "mean_coordination": 4.34, "mean_bond_length_angstrom": 2.151, "formation_energy_ev_per_atom": 0.424, "pressure_gpa": -5.944, "bulk_modulus_gpa": 53.21, "shear_modulus_gpa": 42.982, "hse06_gap_between_levels_at_gamma_ev": 0.145, "failures": ["It gave no response to a field. Its gap in r²SCAN is under 0.25 eV, which is too narrow for a finite field."], "structure_from_the_learned_potential": {"cubic_cell_side_angstrom": 12.246, "positions_angstrom": {"B": [[7.337, 2.445, 7.166], [7.935, 5.908, 7.963], [3.41, 9.806, 7.696], [11.887, 3.273, 3.515], [6.894, 0.681, 6.98], [11.986, 5.128, 10.14], [2.593, 6.2, 10.414], [5.064, 2.02, 8.918], [4.464, 4.247, 4.83], [4.411, 4.964, 6.405], [7.708, 1.089, 9.765], [12.099, 4.689, 7.173], [1.174, 0.764, 5.343], [3.727, 1.472, 9.731], [6.259, 3.19, 8.388], [3.273, 8.209, 6.868], [4.794, 8.926, 7.374], [0.808, 3.482, 7.86], [5.576, 1.941, 7.284], [5.554, 0.103, 6.136], [11.149, 3.882, 2.196], [12.145, 5.918, 8.47], [10.371, 4.54, 0.974], [7.163, 12.085, 8.548], [5.525, 0.326, 7.943], [1.428, 4.777, 10.93], [8.297, 1.108, 8.049], [7.872, 2.631, 8.859], [4.92, 8.39, 5.802], [5.892, 5.121, 5.404], [1.362, 5.249, 7.752], [11.255, 4.339, 8.703], [2.436, 10.636, 8.757], [5.181, 1.646, 10.686], [6.531, 2.468, 10.001], [1.393, 5.623, 9.421]], "Si": [[8.43, 10.34, 8.62], [2.219, 11.497, 2.209], [8.663, 9.568, 10.854], [1.734, 1.88, 6.982], [10.834, 10.058, 11.646], [2.369, 3.921, 0.302], [10.837, 5.91, 11.636], [9.75, 8.869, 7.166], [2.702, 7.852, 1.408], [7.675, 3.871, 5.702], [9.459, 5.325, 4.872], [1.584, 3.07, 2.664], [2.501, 1.078, 3.728], [2.958, 4.762, 3.605], [4.594, 6.242, 9.757], [9.922, 12.138, 8.089], [0.623, 0.948, 10.571], [1.376, 6.144, 4.689], [5.477, 8.384, 9.185], [9.125, 4.385, 8.831], [1.618, 8.141, 3.5], [4.512, 10.593, 6.151], [10.787, 11.314, 3.6], [2.149, 12.162, 12.135], [2.212, 0.412, 8.848], [3.874, 2.965, 6.559], [2.766, 6.203, 6.664], [5.045, 9.918, 10.934], [5.884, 5.112, 7.925], [7.263, 4.114, 2.019], [5.559, 12.037, 9.923], [0.66, 10.26, 3.538], [3.529, 1.848, 11.791], [1.984, 7.941, 11.377], [8.458, 7.005, 6.258], [11.965, 1.345, 4.089], [9.779, 10.116, 1.618], [7.556, 7.314, 9.374], [8.788, 0.809, 11.499], [6.357, 7.171, 4.955], [8.851, 7.768, 1.668], [6.623, 7.81, 2.372], [11.915, 8.09, 10.975], [3.916, 9.823, 2.189], [4.724, 1.531, 4.775], [11.734, 4.711, 5.133], [3.626, 9.175, 4.465], [0.658, 3.244, 9.856], [7.943, 10.999, 0.404], [3.589, 5.628, 1.511], [6.512, 5.924, 11.206], [5.918, 9.8, 0.97], [5.892, 5.862, 1.222], [11.752, 7.962, 8.501], [6.176, 3.335, 4.011], [9.212, 5.485, 2.468], [8.847, 3.138, 0.413], [7.734, 3.967, 10.776], [0.723, 11.013, 5.774], [2.702, 10.171, 10.711], [8.733, 7.211, 11.529], [10.781, 12.155, 10.427], [1.356, 9.418, 7.469], [10.618, 10.878, 6.093]]}}, "structure_relaxed_by_dft": {"cubic_cell_side_angstrom": 12.246, "positions_angstrom": {"B": [[7.296, 2.426, 7.142], [7.937, 5.93, 8.029], [3.33, 9.755, 7.668], [11.871, 3.264, 3.516], [6.829, 0.695, 6.964], [12.025, 5.148, 10.135], [2.636, 6.289, 10.368], [5.118, 2.175, 9.061], [4.482, 4.196, 4.787], [4.444, 4.905, 6.37], [7.643, 1.093, 9.775], [12.087, 4.653, 7.19], [1.194, 0.712, 5.346], [3.813, 1.436, 9.82], [6.303, 3.231, 8.404], [3.263, 8.167, 6.87], [4.774, 8.935, 7.36], [0.782, 3.407, 7.788], [5.541, 1.979, 7.413], [5.635, 0.014, 5.953], [11.176, 3.9, 2.175], [12.145, 5.916, 8.465], [10.449, 4.596, 0.94], [7.122, 12.078, 8.538], [5.48, 0.254, 7.851], [1.475, 4.792, 10.84], [8.261, 1.092, 8.031], [7.922, 2.636, 8.806], [4.887, 8.298, 5.81], [5.937, 5.068, 5.372], [1.362, 5.26, 7.747], [11.232, 4.355, 8.726], [2.389, 10.663, 8.736], [5.256, 1.676, 10.742], [6.594, 2.599, 10.045], [1.362, 5.834, 9.455]], "Si": [[8.365, 10.335, 8.666], [2.2, 11.451, 2.191], [8.662, 9.609, 10.904], [1.778, 1.856, 6.934], [10.848, 10.09, 11.677], [2.385, 3.896, 0.285], [10.806, 5.95, 11.6], [9.691, 8.869, 7.175], [2.651, 7.811, 1.407], [7.647, 3.79, 5.629], [9.434, 5.292, 4.89], [1.569, 3.035, 2.628], [2.509, 1.011, 3.706], [2.949, 4.718, 3.594], [4.595, 6.289, 9.719], [9.907, 12.112, 8.132], [0.671, 0.943, 10.563], [1.384, 6.092, 4.737], [5.452, 8.433, 9.197], [9.109, 4.364, 8.888], [1.559, 8.073, 3.493], [4.588, 10.59, 6.12], [10.812, 11.301, 3.652], [2.173, 12.15, 12.131], [2.289, 0.448, 8.821], [3.945, 2.831, 6.427], [2.828, 6.156, 6.672], [5.025, 9.956, 10.939], [5.875, 5.136, 7.94], [7.276, 4.161, 1.99], [5.449, 12.025, 9.836], [0.674, 10.21, 3.529], [3.642, 1.806, 11.901], [1.949, 7.987, 11.371], [8.44, 6.979, 6.268], [12.011, 1.34, 4.096], [9.792, 10.121, 1.645], [7.571, 7.437, 9.332], [8.772, 0.824, 11.501], [6.354, 7.13, 4.955], [8.852, 7.774, 1.687], [6.62, 7.844, 2.385], [11.888, 8.113, 10.994], [3.884, 9.772, 2.184], [4.754, 1.427, 4.624], [11.715, 4.674, 5.155], [3.569, 9.204, 4.505], [0.651, 3.214, 9.787], [7.943, 11.029, 0.449], [3.571, 5.617, 1.508], [6.5, 6.027, 11.228], [5.898, 9.832, 0.988], [5.871, 5.923, 1.229], [11.717, 7.98, 8.512], [6.169, 3.255, 3.908], [9.23, 5.499, 2.481], [8.89, 3.17, 0.448], [7.725, 4.069, 10.883], [0.703, 10.993, 5.763], [2.698, 10.173, 10.692], [8.685, 7.237, 11.537], [10.797, 12.184, 10.43], [1.259, 9.466, 7.544], [10.612, 10.883, 6.133]]}}, "run_times": ["melt and quenches on learned NEPs in LAMMPS, and an anneal on PET-MAD-S 1.6, 6 runs (100 atoms): 2,320 to 4,535 s each on 4 vCPUs (AMD EPYC, Intel Xeon).", "r²SCAN+rVV10 relaxation in VASP, 3 runs (100 atoms): 434 to 880 s each on 16 vCPUs (AMD EPYC, Intel Xeon).", "r²SCAN response to a field in VASP, with no result: 50 s on 16 vCPUs (Intel Xeon).", "r²SCAN+rVV10 elastic constants in VASP, 3 runs (100 atoms): 456 to 1,138 s each on 16 vCPUs (AMD EPYC, Intel Xeon).", "HSE06 levels in VASP, 2 runs (100 atoms): 66 to 81 s each on 16 vCPUs (AMD EPYC, Intel Xeon).", "r²SCAN optical spectrum in VASP, 2 runs (100 atoms): 432 to 670 s each on 16 vCPUs (AMD EPYC).", "r²SCAN response to a field in VASP (100 atoms): 2,144 s on 16 vCPUs (AMD EPYC).", "r²SCAN+rVV10 force constants in VASP (100 atoms): 653 s on 16 vCPUs (AMD EPYC)."]}